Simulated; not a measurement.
{"series": "A molecule breaks one of its bonds on a bare surface (the surface: bare GaN(10-10))", "what_changes": "the etchant", "about": "These values are gathered from the members' own records, and the series may have further members that aren't given here. A pair of members is compared in the methods that have both. The methods disagree on it if two put it in opposite orders, each by more than any stated margin, and it's otherwise too close to tell if one is within that margin. Signs are counted likewise. A percentage is null where the mean size is within the margin. Agreement between methods doesn't show that they're right.", "quantities": [{"quantity": "the barrier from the lowest earlier minimum on the surface to the saddle, in eV"}, {"quantity": "the largest rise on the whole way from the reactants to the products, any desorption included, in eV"}, {"quantity": "the saddle's energy from the gas, in eV"}, {"quantity": "the adsorption energy, in eV", "methods_and_checks": ["Plane-wave PAW DFT on slabs in VASP 6.6.1, with no zero-point terms. A learned potential proposed the structures, r²SCAN+rVV10 converged them, and any other method is a single point on those. This sort of step hasn't been checked against measurements. Where 17 saddles from the same search were set against experiments, mostly for small molecules on silicon and metals, r²SCAN+rVV10's energy from the gas was off by 0.38 eV on average (70% of their mean size), and too low in 16. These checks, and any counts of repeated searches, are from calculations in our DFT code, another code. The quickest 26 of 28 steps that were searched afresh in both codes had the same sort of outcome, though in one a search found only a part of the path. Their r²SCAN+rVV10 barriers and other energies differed by a mean 0.018 eV (under 2%), and by at most 0.05 eV but for two reaction energies (0.13 and 0.28 eV), whose searches probably found different products. The other 2 weren't compared. RPBE has no dispersion term, so can put a state that dispersion binds, as it does a large adsorbed molecule, far too high. The methods' agreement is therefore also counted without it."], "members": [{"member": "Br₂", "note": "Its own record lists a doubt.", "r²SCAN+rVV10": -1.35, "HSE06-D3(BJ)": -1.33, "rev-vdW-DF2": -1.3, "RPBE": -0.67}, {"member": "CCl₄", "note": "Its own record lists a doubt. ", "r²SCAN+rVV10": -0.84, "HSE06-D3(BJ)": -0.86, "rev-vdW-DF2": -0.72, "RPBE": 0.12}, {"member": "CF₃I", "r²SCAN+rVV10": -1.0, "HSE06-D3(BJ)": -1.08, "rev-vdW-DF2": -0.94, "RPBE": -0.3}, {"member": "CF₄", "r²SCAN+rVV10": -0.32, "HSE06-D3(BJ)": -0.23, "rev-vdW-DF2": -0.2, "RPBE": 0.18}, {"member": "CHF₃", "note": "Its own record lists a doubt. At its highest saddle the molecule is also losing an H, so that isn't the saddle of the named bond's plain splitting.", "r²SCAN+rVV10": -0.6, "HSE06-D3(BJ)": -0.48, "rev-vdW-DF2": -0.43, "RPBE": 0.09}, {"member": "CH₂F₂", "r²SCAN+rVV10": -0.72, "HSE06-D3(BJ)": -0.58, "RPBE": 0.04}, {"member": "CH₃Cl", "r²SCAN+rVV10": -0.84, "HSE06-D3(BJ)": -0.83, "rev-vdW-DF2": -0.74, "RPBE": -0.21}, {"member": "CH₃F", "HSE06-D3(BJ)": -0.58, "RPBE": -0.07}, {"member": "COF₂", "note": "Its own record lists a doubt. Its path starts from an adduct with the surface, whose forming wasn't followed. The gas can also bind as an adduct, at -2.22 eV in r²SCAN+rVV10.", "r²SCAN+rVV10": -0.49}, {"member": "NF₃", "note": "Its own record lists a doubt.", "r²SCAN+rVV10": -0.42, "HSE06-D3(BJ)": -0.32, "rev-vdW-DF2": -0.28, "RPBE": 0.17}, {"member": "PF₃", "note": "Its own record lists a doubt. Its path starts from an adduct with the surface, whose forming wasn't followed. The gas can also bind as an adduct, at -0.79 eV in r²SCAN+rVV10.", "r²SCAN+rVV10": -0.64}, {"member": "SF₆", "r²SCAN+rVV10": -0.37, "HSE06-D3(BJ)": -0.31, "rev-vdW-DF2": -0.23, "RPBE": 0.26}, {"member": "SOCl₂", "r²SCAN+rVV10": -0.78, "HSE06-D3(BJ)": -0.71, "rev-vdW-DF2": -0.7, "RPBE": 0.08}]}, {"quantity": "the reaction energy, in eV", "methods_and_checks": ["Plane-wave PAW DFT on slabs in VASP 6.6.1, with no zero-point terms. A learned potential proposed the structures, r²SCAN+rVV10 converged them, and any other method is a single point on those. This sort of step hasn't been checked against measurements. Where 17 saddles from the same search were set against experiments, mostly for small molecules on silicon and metals, r²SCAN+rVV10's energy from the gas was off by 0.38 eV on average (70% of their mean size), and too low in 16. These checks, and any counts of repeated searches, are from calculations in our DFT code, another code. The quickest 26 of 28 steps that were searched afresh in both codes had the same sort of outcome, though in one a search found only a part of the path. Their r²SCAN+rVV10 barriers and other energies differed by a mean 0.018 eV (under 2%), and by at most 0.05 eV but for two reaction energies (0.13 and 0.28 eV), whose searches probably found different products. The other 2 weren't compared. RPBE has no dispersion term, so can put a state that dispersion binds, as it does a large adsorbed molecule, far too high. The methods' agreement is therefore also counted without it. A member's note names its product. In a plain one just one of the gas's bonds has parted, no halogen has taken the site of one of the surface's anions, and no two of those have bonded. A product that has reacted further can lie far lower, and so doesn't compare with plain ones."], "members": [{"member": "Br₂", "note": "Its own record lists a doubt. Its path ends as Br (on 1 Ga) + Br (on 1 N). It's to the lowest product found, which is at another bond or site than the path. The path's own is -2.14 eV in r²SCAN+rVV10. The lowest product found is Br (on 1 Ga and 1 N) + Br (on 1 Ga).", "r²SCAN+rVV10": -2.93, "HSE06-D3(BJ)": -3.0, "rev-vdW-DF2": -2.63, "RPBE": -1.82}, {"member": "CCl₄", "note": "Its own record lists a doubt. The value isn't for a plain product, since two of the gas's bonds have parted. The lowest product found with just one bond parted has a fragment upside down or unbound. Bound through its central atom, that fragment parted further as DFT relaxed it. Its path ends as CCl₃ (on 2 Ga) + Cl (on 1 Ga), where the CCl₃ is held only through its Cl, with no bond from its C to the surface. It's to the lowest product found, which has other fragments than the path's end. The path's own is -0.94 eV in r²SCAN+rVV10. The lowest product found in which two of the gas's bonds have parted is CCl₂ (on 1 Ga and 1 N) + 2 Cl (each on 1 Ga).", "r²SCAN+rVV10": -4.36, "HSE06-D3(BJ)": -4.33, "rev-vdW-DF2": -3.87, "RPBE": -2.7}, {"member": "CF₃I", "note": "Its path ends as CF₃ (on 1 Ga) + I (on 1 Ga), where the CF₃ is held only through its F, with no bond from its C to the surface. It's to the lowest product found, which is at another bond or site than the path. The path's own is +0.11 eV in r²SCAN+rVV10. The lowest product found with no other bond of the gas parted is CF₃ (on 1 Ga and 1 N) + I (on 1 Ga).", "r²SCAN+rVV10": -3.73, "HSE06-D3(BJ)": -3.74, "rev-vdW-DF2": -3.28, "RPBE": -2.22}, {"member": "CF₄", "note": "Its path ends as CF₃ (on 1 Ga and 1 N) + F (on 1 Ga).", "r²SCAN+rVV10": -2.89, "HSE06-D3(BJ)": -2.66, "rev-vdW-DF2": -2.58, "RPBE": -1.78}, {"member": "CHF₃", "note": "Its own record lists a doubt. At its highest saddle the molecule is also losing an H, so that isn't the saddle of the named bond's plain splitting. Its path ends as CF₂ (near the surface, with no covalent bond to it) + F (on 1 Ga) + H (on 1 N). It's to the lowest product found, which is at another bond or site than the path. The path's own is -0.17 eV in r²SCAN+rVV10. The lowest product found with no other bond of the gas parted is CHF₂ (on 1 Ga and 1 N) + F (on 1 Ga).", "r²SCAN+rVV10": -3.04, "HSE06-D3(BJ)": -2.81, "rev-vdW-DF2": -2.73, "RPBE": -1.96}, {"member": "CH₂F₂", "note": "Its path ends as CH₂F (on 1 N) + F (on 1 Ga). It's to the lowest product found, which is at another bond or site than the path. The path's own is -2.71 eV in r²SCAN+rVV10. The lowest product found with no other bond of the gas parted is CH₂F (on 1 Ga and 1 N) + F (on 1 Ga).", "r²SCAN+rVV10": -3.3, "HSE06-D3(BJ)": -3.12, "rev-vdW-DF2": -2.98, "RPBE": -2.26}, {"member": "CH₃Cl", "note": "Its path ends as CH₃ (on 1 N) + Cl (on 1 Ga). It's to the lowest product found, which is at another bond or site than the path. The path's own is -2.52 eV in r²SCAN+rVV10. The lowest product found with no other bond of the gas parted is another form of CH₃ (on 1 N) + Cl (on 1 Ga).", "r²SCAN+rVV10": -3.02, "HSE06-D3(BJ)": -3.06, "rev-vdW-DF2": -2.77, "RPBE": -2.0}, {"member": "CH₃F", "note": "Its path ends as CH₃ (on 1 N) + F (on 1 Ga).", "r²SCAN+rVV10": -2.94, "HSE06-D3(BJ)": -2.89, "rev-vdW-DF2": -2.7, "RPBE": -2.08}, {"member": "COF₂", "note": "Its own record lists a doubt. Its path starts from an adduct with the surface, whose forming wasn't followed. Its path ends as COF (on 1 Ga and 1 N) + F (on 1 Ga).", "r²SCAN+rVV10": -3.77, "HSE06-D3(BJ)": -3.62, "rev-vdW-DF2": -3.41, "RPBE": -2.7}, {"member": "ClF₃", "note": "Its own record lists a doubt. The value isn't for a plain product, since three of the gas's bonds have parted. Its path ends as ClF (on 1 N) + 2 F (each on 1 Ga). It's to the lowest product found, which has other fragments than the path's end. The path's own is -5.02 eV in r²SCAN+rVV10. The lowest product found in which three of the gas's bonds have parted is Cl (on 1 Ga and 1 N) + 3 F (each on 1 Ga), which leaves two unpaired electrons on the surface's anions. The lowest product found with just one bond parted gives -2.91 eV in r²SCAN+rVV10, but has a bent ClF₂, and a straight one parted further as DFT relaxed it.", "r²SCAN+rVV10": -7.86, "HSE06-D3(BJ)": -7.71, "rev-vdW-DF2": -6.76, "RPBE": -6.07}, {"member": "F₂", "note": "Its own record lists a doubt. Its path ends as 2 F (each on 1 Ga). It's to the lowest product found, which is at another bond or site than the path. The path's own is -5.91 eV in r²SCAN+rVV10. The lowest product found is another form of 2 F (each on 1 Ga), which leaves two unpaired electrons on the surface's anions.", "r²SCAN+rVV10": -6.38, "HSE06-D3(BJ)": -6.1, "rev-vdW-DF2": -5.61, "RPBE": -5.29}, {"member": "NF₃", "note": "Its own record lists a doubt. Its path ends as 3 F (each on 1 Ga) + N (on 1 N), which frees N₂, with the surface's Ga88–N93 formed, and Ga77–N94 and Ga88–N94 parted. That has reacted further, for -8.16 eV in r²SCAN+rVV10, and the value is to the lowest product found that hasn't. The lowest product found with no other bond of the gas parted is F (on 1 Ga) + NF₂ (on 1 N).", "r²SCAN+rVV10": -3.67, "HSE06-D3(BJ)": -3.52, "rev-vdW-DF2": -3.4, "RPBE": -2.69}, {"member": "PF₃", "note": "Its own record lists a doubt. Its path starts from an adduct with the surface, whose forming wasn't followed. Its path ends as F (on 1 Ga) + PF₂ (on 1 Ga and 1 N), with the surface's Ga86–N91 formed, and Ga86–N92 parted. It's to the lowest product found, which is at another bond or site than the path. The path's own is -2.20 eV in r²SCAN+rVV10. The lowest product found with no other bond of the gas parted is another form of F (on 1 Ga) + PF₂ (on 1 Ga and 1 N).", "r²SCAN+rVV10": -2.54, "HSE06-D3(BJ)": -2.52, "rev-vdW-DF2": -2.23, "RPBE": -1.41}, {"member": "SF₄", "note": "Its path ends as F (on 1 Ga) + SF₃ (on 1 Ga and 1 N).", "r²SCAN+rVV10": -2.33, "HSE06-D3(BJ)": -2.22, "rev-vdW-DF2": -2.06, "RPBE": -1.18}, {"member": "SF₆", "note": "Its path ends as F (on 1 Ga) + SF₅ (on 1 N).", "r²SCAN+rVV10": -2.36, "HSE06-D3(BJ)": -2.19, "rev-vdW-DF2": -2.09, "RPBE": -1.0}, {"member": "SOCl₂", "note": "Its path ends as Cl (on 1 Ga) + SOCl (on 1 Ga and 1 N). Off the path, one of the potential's adsorbed complexes fell in DFT to 2 Cl (each on 1 Ga) + SO (on 1 Ga and 1 N), for a lower reaction energy, of -4.51 eV in r²SCAN+rVV10, which includes any change in the surface's own bonds.", "r²SCAN+rVV10": -3.89, "HSE06-D3(BJ)": -4.09, "rev-vdW-DF2": -3.42, "RPBE": -2.3}], "agreement": {"margin": 0.03, "all methods but RPBE": {"on_each_member's_sign": {"agree": 16, "disagree": 0}, "on_each_pair's_order": {"agree": 110, "disagree": 5, "too_close_to_tell": 5}}, "all methods": {"on_each_member's_sign": {"agree": 16, "disagree": 0}, "on_each_pair's_order": {"agree": 106, "disagree": 9, "too_close_to_tell": 5}}, "HSE06-D3(BJ) against r²SCAN+rVV10": {"on_each_member's_sign": {"agree": 16, "disagree": 0}, "on_each_pair's_order": {"agree": 114, "disagree": 3, "too_close_to_tell": 3}, "mean_difference": 0.0894, "mean_absolute_difference_as_percent_of_the_mean_size": 3.5, "mean_absolute_difference_in_changes_between_members_as_percent_of_their_mean_size": 10.1}, "rev-vdW-DF2 against r²SCAN+rVV10": {"on_each_member's_sign": {"agree": 16, "disagree": 0}, "on_each_pair's_order": {"agree": 112, "disagree": 1, "too_close_to_tell": 7}, "mean_difference": 0.406, "mean_absolute_difference_as_percent_of_the_mean_size": 11.0, "mean_absolute_difference_in_changes_between_members_as_percent_of_their_mean_size": 14.4}, "RPBE against r²SCAN+rVV10": {"on_each_member's_sign": {"agree": 16, "disagree": 0}, "on_each_pair's_order": {"agree": 108, "disagree": 6, "too_close_to_tell": 6}, "mean_difference": 1.22, "mean_absolute_difference_as_percent_of_the_mean_size": 33.1, "mean_absolute_difference_in_changes_between_members_as_percent_of_their_mean_size": 20.3}}}]}